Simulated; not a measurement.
{"fragment": "CH3CHCHCH2", "formula": "C4H7", "face": "Ir(111)", "about": "Part of a network of reactions for the thermal atomic layer deposition of Ir on itself. The slab was cut from the crystal at rev-vdW-DF2's lattice (a = 3.859 Å), and is 11.1 Å thick, with its lowest 67% of atoms held. In rev-vdW-DF2's tests of this slab with Cl, CO and an adatom, a finer k-mesh than the energies' moved an energy of adsorption by up to 0.02 eV (1.0%), a wider cell (where the site was the same) by 0.05 eV (2.3%), and more held layers by 0.06 eV (2.9%), where the percentages are of those energies' mean size.", "method": "Plane-wave PAW DFT. rev-vdW-DF2 made the structures and vibrations, from starts that learned potentials proposed, and r²SCAN+rVV10, optB88-vdW and RPBE are single points on those structures. optB88-vdW is close kin to rev-vdW-DF2, so their agreement shows little, and RPBE has no dispersion, so it binds large fragments too weakly. A star marks what is adsorbed. Each fragment is alone in its cell on a clean face, where a film that grows is crowded and rough. Energies are electronic, with no zero-point energy unless they say so. The slab is Ir96, with its lowest 64 atoms held, in a cell of 1.03 nm² by 27.5 Å, with a dipole correction. Its k-mesh is 2×2 shifted for structures and 3×3 shifted for energies, which are extrapolated from a Gaussian smearing of 0.2 eV. Each energy had a search for lower electronic states. rev-vdW-DF2's also tested for a magnet, and the other methods have spin only where it found one. Free molecules and solids were relaxed in rev-vdW-DF2 too, in cells and meshes of their own, and each method has one cutoff for them and the slab. Atoms count as bonded within 1.22 times the sum of their covalent radii plus 0.1 Å, and hollows of different stacking aren't told apart. Wavenumbers are with the slab held still, so by the reduced mass the stretch of a bond to one of its atoms is too low, by up to about half where that atom is much the lighter.", "search": "The learned potential PET-MAD relaxed 112 starts, which were made by docking it at random sites. It then tried 64 changes to the lowest. Another learned potential relaxed 144 more starts. DFT relaxed 3 of the proposed structures.", "known_errors": ["Against 9 binding energies of H, O and small molecules on Ru, Rh and Ir, derived from measurements, the mean absolute error was 0.33 eV (29% of the mean size) in rev-vdW-DF2, 0.49 (43%) in r²SCAN+rVV10, 0.33 (29%) in optB88-vdW and 0.29 (25%) in RPBE. In rev-vdW-DF2, all of them were too strong. RPBE's error is mostly that of NH₃ and two alkanes, which it binds too weakly or not at all. In rev-vdW-DF2, 7 differences between them of over 0.2 eV (0.61 on average) were 25% off, and 100% had the right sign. So rev-vdW-DF2 missed our pass mark (0.2 eV and 25%, with differences under 50% off and 85% right in sign). Trends between faces are barely tested. No measured case had a halogen, a precursor or a large ligand, or was on Mo or a compound.", "A random 75 early fragments were searched again, about three times as hard and from another seed. In rev-vdW-DF2 that found a state over 0.1 eV lower (3% of a mean formation energy) in 6 of them, by at most 0.8 eV. The larger ones among them had had about 50 to 65 starts on PET-MAD, where later ones have 112."], "formation_energy_eV": {"reaction": "4 CH4(g) → CH3CHCHCH2* + 4.5 H2(g)", "rev-vdW-DF2": 2.06, "r²SCAN+rVV10": 2.19, "optB88-vdW": 2.08, "RPBE": 3.67, "range": "1.61 eV, 64% of their mean size (0.13 eV without RPBE)", "signs": "agree"}, "in_rev-vdW-DF2": {"bonded": "C to 1 Ir (×3)", "bonds_to_the_slab_Å": {"C1–Ir(s)": [2.13], "C4–Ir(s)": [2.36], "C6–Ir(s)": [2.18]}, "own_bonds_Å": {"C1–C4": 1.47, "C4–C6": 1.43, "C6–C8": 1.51}, "bader_charge_e": -0.02, "bader_charges_e": {"C1": -0.09, "C4": -0.08, "C6": -0.06, "C8": 0.03}, "work_function_eV": {"clean": 5.75, "with_it": 4.84}, "d_band_centre_of_the_bonded_atoms_when_clean_eV": -2.13, "largest_move_of_a_slab_atom_Å": 0.19, "wavenumbers_cm-1": "70 97 123 211 256 297 311 428 467 529 733 847 876 926 984 994 1017 1067 1139 1196 1261 1352 1394 1407 1417 1437 2903 2938 2960 2974 2976 3002 3044", "poses_and_their_eV_above_it_on_the_structures_mesh": [["C to 1 Ir (×3)", 0.0], ["C to 1 Ir (×3)", 0.18], ["C to 1 Ir (×3)", 0.23]], "structure_Å": "C1 0.00 0.00 2.19; H2 -0.86 -0.57 2.58; H3 0.95 -0.32 2.64; C4 -0.19 1.45 2.20; H5 0.72 2.06 2.36; C6 -1.44 2.13 2.36; H7 -2.29 1.47 2.59; C8 -1.49 3.47 3.05; H9 -0.62 4.09 2.79; H10 -2.40 4.02 2.78; H11 -1.50 3.31 4.15; Ir(s) 0.14 -0.30 0.09; Ir(s) -1.24 2.12 0.19"}, "run_times": ["a search for a fragment's poses with the learned potential PET-MAD (107 atoms): 820 s on 16 vCPUs (Intel Xeon).", "relaxations with a learned potential, and not DFT (107 atoms): 19 s on one shared H100.", "rev-vdW-DF2 relaxation of a slab, 4 runs (96 to 107 atoms): 58 to 186 s each on 16 vCPUs (AMD EPYC, Intel Xeon).", "rev-vdW-DF2 single point on a slab, with a search for lower electronic states, 3 runs (96 to 107 atoms): 30 to 620 s each on 16 vCPUs (AMD EPYC, Intel Xeon).", "r²SCAN+rVV10 single point on a slab, with a search for lower electronic states, 2 runs (96 to 107 atoms): 206 to 644 s each on 16 vCPUs (AMD EPYC, Intel Xeon).", "optB88-vdW single point on a slab, with a search for lower electronic states, 2 runs (96 to 107 atoms): 52 to 269 s each on 16 vCPUs (AMD EPYC, Intel Xeon).", "RPBE single point on a slab, with a search for lower electronic states, 2 runs (96 to 107 atoms): 39 to 331 s each on 16 vCPUs (AMD EPYC, Intel Xeon).", "rev-vdW-DF2 force constants of an adsorbate by finite differences in the DFT code, 2 runs (107 atoms): 766 to 1,172 s each on 16 vCPUs (AMD EPYC, Intel Xeon)."]}